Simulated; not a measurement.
{"formula": "La3Pt4Sb4", "space_group": "Immm", "property": "electric field gradients and quadrupole couplings", "method": {"name": "r²SCAN", "program": "dft", "known_error": "These runs use's own PAW data, which differ from the ground state's."}, "notes": ["The gradients are for atoms at rest. Vzz is the tensor's principal value of largest size. A coupling is the size of eQVzz/h, for the isotope's tabulated quadrupole moment Q (Stone, IAEA, INDC(NDS)-0833, 2021). A site's number counts its element's sites in the structure's order.", "Spin–orbit coupling is left out, which can move the gradients at and beside Pt and Sb. In our tests it moved some heavy elements' by next to nothing, and Bi's in Bi₂Se₃ by over half."], "values": {"sites": {"La1": {"Vzz_1e21_V_per_m2": 7.58, "asymmetry": 0.09, "isotope": "139La", "quadrupole_coupling_size_MHz": 37.7, "highest_NQR_line_MHz": 8.08}, "La2": {"Vzz_1e21_V_per_m2": 2.36, "asymmetry": 0.03, "isotope": "139La", "quadrupole_coupling_size_MHz": 11.8, "highest_NQR_line_MHz": 2.52}, "Pt1": {"Vzz_1e21_V_per_m2": -8.22, "asymmetry": 0.24, "Vzz_axis": "along c"}, "Pt2": {"Vzz_1e21_V_per_m2": 20.4, "asymmetry": 0.04, "Vzz_axis": "along a"}, "Sb1": {"Vzz_1e21_V_per_m2": 26.0, "asymmetry": 0.22, "isotope": "121Sb", "quadrupole_coupling_size_MHz": 342, "highest_NQR_line_MHz": 101}, "Sb2": {"Vzz_1e21_V_per_m2": -6.03, "asymmetry": 0.27, "isotope": "121Sb", "quadrupole_coupling_size_MHz": 79.2, "highest_NQR_line_MHz": 23.4}}}, "structure": {"cell": {"a": 4.44, "b": 4.661, "c": 26.227}, "sites": [["La", "2a", 0, 0, 0], ["La", "4j", 0.5, 0, 0.3452], ["Pt", "4i", 0, 0, 0.2545], ["Pt", "4j", 0.5, 0, 0.0955], ["Sb", "4i", 0, 0, 0.4453], ["Sb", "4j", 0.5, 0, 0.1951]], "relaxed_in": "r²SCAN", "starting_structure": "a guess, made by putting other elements into a known structure and scaling its cell"}, "ground_state": {"method": "r²SCAN", "program": "dft", "energy_above_hull_meV_per_atom": 77, "magnetic_order": "none"}, "notes_on_the_results": {"notes": ["By Löwdin's projections in the DFT code, Pt1's d orbitals hold 9.13 electrons, and dxy + dx²−y² − (dxz + dyz)/2 − dz² is +0.08, with z along the axis of Vzz; Pt2's d orbitals hold 9.13 electrons, and dxy + dx²−y² − (dxz + dyz)/2 − dz² is −0.16, with z along the axis of Vzz. These counts move charge from anions to cations, so they compare only between sites with like neighbours, and to about 0.03 electron. A positive imbalance makes Vzz more positive, but uneven p orbitals, which aren't counted, often outweigh it.", "The gradient at Pt1 and Pt2 is what is left of large parts that cancel.", "At La1, La2, Sb1 and Sb2, a coarser mesh of k-points may change the gradient by up to a quarter, or by 0.04 × 10²¹ V/m² where it is small.", "We haven't compared a gradient at Pt1 and Pt2 with measurement, so the known error doesn't cover it."]}, "run_times": {"this_property": ["r²SCAN single point with electric field gradients (11 atoms, 675 k-points): 1.7 min on 4 vCPUs (Intel Xeon).", "r²SCAN single point with electric field gradients on a coarser k-mesh as a check (11 atoms, 432 k-points): 86 s on 4 vCPUs (Intel Xeon).", "r²SCAN single point (11 atoms, 432 k-points): 20 s on 16 vCPUs (AMD EPYC).", "Together these used 18 vCPU-minutes."]}}